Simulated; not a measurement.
{"formula": "C16H14N4O4", "space_group": "P-1", "property": "Bader charges", "method": {"name": "r²SCAN+rVV10, with Bader's analysis of the density", "program": "our DFT code", "known_error": "In our tests on over 100 crystals, our DFT code's and VASP's mean charges of an element differed by 0.01 e in the median, and by about 0.3 e at most, in perchlorates, where our DFT code's match a calculation with all the electrons."}, "notes": ["Sites are numbered by element in the order of the structure's list, and are given only where an element's atoms differ by 0.05 e or more.", "A Bader charge is not an oxidation state: in a salt it's usually smaller, and in an alloy it also counts how the atoms share the space.", "Our own script averages the atoms' charges, and gives any maximum of the density on a bond between two like atoms of a non-metal or metalloid to those atoms."], "caution": "The crystal's structure or ground state is in some doubt; see the notes after the results.", "values": {"mean_charges_e": {"C": 0.34, "H": 0.11, "O": -0.83, "N": -0.9}, "charges_of_unlike_sites_e": {"C1": 0.0, "C2": 0.0, "C3": 1.19, "C4": 0.52, "C5": 0.27, "C6": 0.02, "C7": 0.01, "C8": 1.14, "C9": 0.47, "C10": -0.02, "C11": 0.39, "C12": 0.5, "C13": 0.52, "C14": 0.01, "C15": 0.0, "C16": 0.44, "H1": 0.13, "H2": 0.12, "H3": 0.11, "H4": 0.06, "H5": 0.09, "H6": 0.14, "H7": 0.46, "H8": 0.04, "H9": 0.06, "H10": 0.04, "H11": 0.06, "H12": 0.07, "H13": 0.07, "H14": 0.05, "O1": -0.5, "O2": -0.5, "O3": -1.16, "O4": -1.17, "N1": -1.3, "N2": -1.31, "N3": 0.33, "N4": -1.32}, "mean_basin_volumes_Å3": {"C": 8.8, "H": 6.0, "O": 15.6, "N": 12.9}}, "structure": {"cell": {"a": 6.892, "b": 10.037, "c": 11.114, "alpha": 72.4, "beta": 83.26, "gamma": 69.48}, "sites": [["C", "2i", 0.1109, 0.3007, 0.4192], ["C", "2i", 0.1311, 0.1675, 0.4011], ["C", "2i", 0.1226, 0.657, 0.2408], ["C", "2i", 0.1344, 0.4181, 0.317], ["C", "2i", 0.1764, 0.1494, 0.2796], ["C", "2i", 0.1796, 0.3981, 0.1939], ["C", "2i", 0.1997, 0.2616, 0.1766], ["C", "2i", 0.2005, 0.525, 0.096], ["C", "2i", 0.2875, 0.0364, 0.8698], ["C", "2i", 0.2866, 0.763, 0.8703], ["C", "2i", 0.291, 0.6229, 0.8702], ["C", "2i", 0.3233, 0.8615, 0.7586], ["C", "2i", 0.3346, 0.5814, 0.757], ["C", "2i", 0.3647, 0.821, 0.6467], ["C", "2i", 0.3703, 0.6815, 0.6467], ["C", "2i", 0.3916, 0.3957, 0.6531], ["H", "2i", 0.0708, 0.3216, 0.5107], ["H", "2i", 0.1082, 0.078, 0.4781], ["H", "2i", 0.0995, 0.7629, 0.2571], ["H", "2i", 0.1344, 0.0372, 0.9095], ["H", "2i", 0.2302, 0.2398, 0.0852], ["H", "2i", 0.2513, 0.7921, 0.9578], ["H", "2i", 0.2832, 0.4173, 0.9602], ["H", "2i", 0.2971, 0.1471, 0.8489], ["H", "2i", 0.2786, 0.4644, 0.5786], ["H", "2i", 0.406, 0.9589, 0.9384], ["H", "2i", 0.3929, 0.2819, 0.6784], ["H", "2i", 0.3951, 0.8972, 0.5604], ["H", "2i", 0.4006, 0.6521, 0.5589], ["H", "2i", 0.4535, 0.6012, 0.3785], ["O", "2i", 0.1878, 0.9071, 0.3561], ["O", "2i", 0.2274, -0.0066, 0.1543], ["O", "2i", 0.3224, 0.9994, 0.7532], ["O", "2i", 0.3351, 0.4429, 0.7653], ["N", "2i", 0.1101, 0.5485, 0.34], ["N", "2i", 0.1649, 0.6528, 0.121], ["N", "2i", 0.1987, 0.0078, 0.2618], ["N", "2i", 0.2562, 0.5159, 0.9768]], "relaxed_in": "r²SCAN+rVV10", "starting_structure": "a measured one from the Crystallography Open Database"}, "ground_state": {"method": "r²SCAN+rVV10", "program": "our DFT code", "energy_above_hull_meV_per_atom": 324, "magnetic_order": "none"}, "notes_on_the_results": {"notes": ["The remaining notes are on the crystal's structure and ground state.", "Its volume ends 8% smaller than in the measured structure from which it began. The calculation leaves out thermal and zero-point expansion.", "In our tests on crystals of molecules, so narrow a gap in r²SCAN+rVV10 was typically 25 to 40% narrower than HSE06's, which may itself be too narrow."]}, "run_times": {"this_property": ["Our DFT code, r²SCAN+rVV10 single point with Bader charges (76 atoms, 72 k-points): 37 s on 16 vCPUs (AMD EPYC)."]}}